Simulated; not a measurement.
{"formula": "SbTeSe3", "space_group": "P2_1/m", "property": "optical response and colour of a metal", "method": {"name": "r²SCAN+rVV10", "program": "dft", "known_error": "In our tests on 21 metals, its reflectance near 633 nm missed the measured one by 4 percentage points in the median, but by 19 to 28 in copper, TiN and AuAl₂, and in an earlier test by 38 in VN."}, "notes": ["The spectrum is that of independent particles, without local fields or spin–orbit coupling. The free electrons' damping isn't calculated, but taken as 0.1 eV. The transitions between bands are smeared by 0.1 eV, and their lifetimes, which would smooth peaks and dips, are left out.", "A reflectance is a flat surface's at normal incidence, and the colour is that of its mirror reflection in daylight. They and ε are means over polarisations. The film is free-standing and has that mean ε, and the sunlight is AM1.5G. The sphere is far smaller than the wavelength, and a value for a range is a mean over photon energy. The dip is the lowest clear local minimum from 390 to 750 nm, and its place is only rough.", "Local fields would change ε most for light polarised perpendicular to its layers.", "The lowest plasmon is taken as the first energy at which ε₁ rises through zero with an ε₂ under 2, or under 5 if that zero is sharp. The strongest peak of energy loss can lie far higher."], "structure": {"cell": {"a": 6.328, "b": 4.156, "c": 11.437, "beta": 97.55}, "sites": [["Sb", "2e", 0.257, 0.25, 0.0108], ["Te", "2e", 0.3717, 0.25, 0.3581], ["Se", "2e", 0.5635, 0.25, 0.834], ["Se", "2e", 0.7341, 0.25, 0.4579], ["Se", "2e", 0.9243, 0.25, 0.1348]], "relaxed_in": "r²SCAN+rVV10", "starting_structure": "a calculated one from the Alexandria database"}, "values": {"unscreened_plasma_energy_of_free_electrons_eV": 2.88, "least_unscreened_plasma_energy_over_polarisations_eV": 1.43, "polarisation_of_plasmon_and_onset": "in the direction in which the crystal conducts best", "lowest_plasmon_eV": 7.45, "interband_onset_eV": null, "reflectance_percent": {"450 nm": 43, "550 nm": 41, "633 nm": 48, "650 nm": 49}, "permittivity_at_633_nm": {"ε1": 0.44, "ε2": 9.8}, "dip_in_reflectance": {"wavelength_nm": 540, "reflectance_percent": 41}, "interband_ε2": {"0.5 eV": 32, "0.75 eV": 13, "1 eV": 25, "1.25 eV": 25, "1.5 eV": 19, "2 eV": 9.0, "3 eV": 13, "5 eV": 6.3}, "colour_CIELAB": {"L*": 71, "a*": 5, "b*": -1, "C*": 5}, "sunlight_absorbed_by_an_opaque_piece_percent": 51, "daylight_through_a_10_nm_film_percent": 40, "width_of_hyperbolic_range_eV": 0.0, "absorption_of_a_small_sphere_in_water_um2_per_um3": {"400 to 700 nm": 15, "700 to 1350 nm": 4.5}, "mean_interband_ε2_from_800_to_2500_nm": 22}, "ground_state": {"method": "r²SCAN+rVV10", "program": "dft", "energy_above_hull_meV_per_atom": 109, "magnetic_order": "none"}, "notes_on_the_results": {"notes": ["The free electrons' plasma energy is 2.88 eV (3.5 along c, 3.3 along b and 1.4 perpendicular to the bc plane). The plasmon is given for light polarised in the direction in which the crystal conducts best. That polarisation's ε₁ first rises through zero at 0.74 eV, but with an ε₂ of 24 that is too damped to count as a plasmon. The lowest zero that is sharp, or has little loss, is the plasmon at 7.45 eV.", "Up to 8 eV, the mean ε₂ of the transitions between bands has local peaks of 27 at 1.1 eV and 15 at 2.8 eV. For light polarised in the direction in which the crystal conducts best, the ε₂ of the transitions between bands is already over 1 at 0.3 eV, the lowest energy that is looked at, so no onset is given. A clear window, in which it stays under 1 just above the plasmon, is looked for only where the plasmon lies under 5 eV.", "At 633 nm, by axis, ε is −10 + 11i nearly perpendicular to the ab plane, 1.1 + 11i along b and 10 + 7.6i at 9° from a. Depending on the polarisation, the reflectance runs from 34 to 67%, a contrast of 33 points.", "The absorption of a small sphere of it in water has no strong, clear peak between 0.5 and 5 eV, but rises to 88 μm² per μm³ by 5 eV. The sphere's plasmon needs ε₁ near −3.5 and a small ε₂.", "From 2.83 eV to 4.97 eV, ε₁ is negative for one polarisation and positive for another, and that is the widest of several such stretches. But to count as hyperbolic it has to be larger in size than ε₂ in both, and no such range is 0.05 eV wide. Within that stretch it comes nearest at 4.00 eV, where ε is −4.5 + 9.4i along b and 5.5 + 11i at 20° from a."]}, "run_times": {"this_property": ["r²SCAN+rVV10 single point with independent-particle optics (10 atoms, 210 k-points, 81 empty bands): 22 min on 16 vCPUs (AMD EPYC)."]}}